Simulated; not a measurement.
{"formula": "Ba2ZnIn4Ga3", "space_group": "P-4m2", "property": "optical response and colour of a metal", "method": {"name": "r²SCAN", "program": "dft", "known_error": "In our tests on 21 metals, its reflectance near 633 nm missed the measured one by 4 percentage points in the median, but by 19 to 28 in copper, TiN and AuAl₂, and in an earlier test by 38 in VN."}, "notes": ["The spectrum is that of independent particles, without local fields or spin–orbit coupling. The free electrons' damping isn't calculated, but taken as 0.1 eV. The transitions between bands are smeared by 0.1 eV, and their lifetimes, which would smooth peaks and dips, are left out.", "A reflectance is a flat surface's at normal incidence, and the colour is that of its mirror reflection in daylight. They and ε are means over polarisations. The film is free-standing and has that mean ε, and the sunlight is AM1.5G. The sphere is far smaller than the wavelength, and a value for a range is a mean over photon energy.", "The lowest plasmon is taken as the first energy at which ε₁ rises through zero with an ε₂ under 2, or under 5 if that zero is sharp. The strongest peak of energy loss can lie far higher. Over 8 eV ε₁ often grazes zero, so the plasmon can be many eV wide, and another zero could have counted. Its energy hasn't been tested against measurement."], "values": {"unscreened_plasma_energy_of_free_electrons_eV": 3.95, "least_unscreened_plasma_energy_over_polarisations_eV": 2.63, "polarisation_of_plasmon_and_onset": "across c", "lowest_plasmon_eV": 11.13, "interband_onset_eV": null, "reflectance_percent": {"450 nm": 63, "550 nm": 59, "633 nm": 58, "650 nm": 59}, "permittivity_at_633_nm": {"ε1": -0.84, "ε2": 26}, "interband_ε2": {"0.5 eV": 60, "0.75 eV": 29, "1 eV": 22, "1.25 eV": 21, "1.5 eV": 22, "2 eV": 26, "3 eV": 15, "5 eV": 4.5}, "plasmonic_quality_−ε1/ε2_at_633_nm": 0.03, "colour_CIELAB": {"L*": 82, "a*": 0, "b*": -3, "C*": 3}, "sunlight_absorbed_by_an_opaque_piece_percent": 38, "daylight_through_a_10_nm_film_percent": 17, "width_of_hyperbolic_range_eV": 0.0, "absorption_of_a_small_sphere_in_water_um2_per_um3": {"400 to 700 nm": 12, "700 to 1350 nm": 5.3}, "mean_interband_ε2_from_800_to_2500_nm": 27}, "structure": {"cell": {"a": 4.769, "c": 11.444}, "sites": [["Ba", "2g", 0, 0.5, 0.2436], ["Zn", "1a", 0, 0, 0], ["In", "1c", 0.5, 0.5, 0.5], ["In", "1d", 0, 0, 0.5], ["In", "2g", 0, 0.5, 0.8751], ["Ga", "1b", 0.5, 0.5, 0], ["Ga", "2g", 0, 0.5, 0.6365]], "relaxed_in": "r²SCAN", "starting_structure": "a calculated one from the Alexandria database"}, "ground_state": {"method": "r²SCAN", "program": "dft", "energy_above_hull_meV_per_atom": 25, "magnetic_order": "none"}, "notes_on_the_results": {"notes": ["The free electrons' plasma energy is 3.95 eV (4.5 across c and 2.6 along c). The plasmon is given for light polarised across c, where the crystal conducts best. That polarisation's ε₁ first rises through zero at 1.38 eV, but with an ε₂ of 17 that is too damped to count as a plasmon. The lowest zero that is sharp, or has little loss, is the plasmon at 11.13 eV.", "Up to 8 eV, the mean ε₂ of the transitions between bands has a local peak of 30 at 1.8 eV. For light polarised across c, the ε₂ of the transitions between bands is already over 1 at 0.3 eV, the lowest energy that is looked at, so no onset is given. A clear window, in which it stays under 1 just above the plasmon, is looked for only where the plasmon lies under 5 eV.", "At 633 nm, by axis, ε is −1.9 + 26i across c and 1.3 + 26i along c.", "Between 0.5 and 5 eV, a small sphere of it in water absorbs with its most prominent peak at 1.37 eV, where its cross-section for each volume is 6.9 μm² per μm³ and ε is −0.29 + 17i for the polarisation that absorbs most. By 5 eV that cross-section has risen further, to 109. The sphere's plasmon needs ε₁ near −3.5 and a small ε₂.", "From 0.80 eV to 1.37 eV, ε₁ is negative for one polarisation and positive for another, and that is the widest of several such stretches. But to count as hyperbolic it has to be larger in size than ε₂ in both, and no such range is 0.05 eV wide. Within that stretch it comes nearest at 1.00 eV, where ε is −21 + 22i across c and 14 + 25i along c."]}, "run_times": {"this_property": ["r²SCAN single point with independent-particle optics (10 atoms, 256 k-points, 128-point k-mesh for the optics, 144 bands, k·p interpolation between the k-points): 2.2 min on 4 vCPUs (AMD EPYC)."]}}